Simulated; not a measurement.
{"material": "amorphous Si₈₃Mg₁₇ oxynitride with 67% N", "family": "silicate glasses and oxynitrides", "design": {"base": "Si", "second": "Mg", "second_percent": 17, "third": null, "third_percent": 0, "fourth": null, "fourth_percent": 0, "nitrogen": 67}, "nominal_atomic_percent": {"Mg": 7.17, "N": 38.74, "O": 19.08, "Si": 35.01}, "method": "One cell of this glass, which learned potentials quenched from the melt and DFT then relaxed. One cell's values scatter about the glass's. Springs kept the hot anions from pairing. So fast a quench leaves more disorder than a real glass has, and the composition may really crystallise or unmix. VASP then calculated the cells in r²SCAN+rVV10 at one k-point, without spin. A learned potential proposes how the ions follow a strain or a field, and directions in which it slides are pinned. That can leave one cell's modulus a fifth too high. The moduli are Voigt's averages, an upper bound. Neighbours are counted within 1.32 times the cation's usual distance to its three nearest anions, and their means are over the cations. The mean bond length averages each kind of bond's median. The formation energy is from the elements' crystals and molecules, with no correction. The electrons' responses are plain r²SCAN's. The spectrum is of independent electrons on a finer mesh, with the empty bands raised by HSE06's shift. Tauc's line is fitted where α is 30,000 to 200,000 per cm, and no gap is given where it ends well below the cells' lowest transitions. The index is at 633 nm, from ε∞ in a finite field, with that spectrum's dispersion.", "check_against_measurements": {"summary": "Against measurements on dense films and bulk glasses of oxides and oxynitrides, this method's mean error, and its root-mean-square error in a change, were: density 1% low and 5% (45 cases); Young's modulus 18% low and 21% (29 cases); index 1% high and 3% (34 cases); dielectric constant κ 3% low and 37% (76 cases); Tauc gap 13% low and 23% (31 cases, and 1 with no value). Over amorphous materials of all sorts, they were 1% high and 2% for 50 bond lengths, and 1% high and 13% for 53 coordination numbers. No formation energy or thermal conductivity was compared.", "properties": {"density": {"bar": "met", "least_change_taken_as_resolved": "12%"}, "Young's modulus": {"bar": "missed, with an error in a change of 21% (23% among films), against a bar of 11% and 64% for predicting no change", "least_change_taken_as_resolved": "26%"}, "refractive index": {"bar": "missed, with an error in a change of 4.1% among films, against a bar of 3.5% and 19% for predicting no change", "least_change_taken_as_resolved": "7%"}, "dielectric constant κ": {"bar": "missed, with an error in a change of 37% (45% among films), against a bar of 15% and 90% for predicting no change", "least_change_taken_as_resolved": "45%"}, "Tauc gap": {"bar": "missed, with an error in a change of 23%, against a bar of 9% and 39% for predicting no change", "least_change_taken_as_resolved": "26%"}, "mean bond length": {"bar": "missed, with an error in a change of 2.7% among films, against a bar of 2% and 22% for predicting no change", "least_change_taken_as_resolved": "4%"}, "mean coordination number": {"bar": "missed, with an error in a change of 13% (15% among films), against a bar of 10% and 69% for predicting no change", "least_change_taken_as_resolved": "17%"}}}, "atoms_in_the_cell": {"Mg": 7, "N": 38, "O": 18, "Si": 34}, "density_g_per_cm3": 2.938, "youngs_modulus_gpa": 169.307, "mean_coordination": 4.195, "mean_bond_length_angstrom": 1.801, "formation_energy_ev_per_atom": -1.625, "static_dielectric_constant": 8.787, "refractive_index": 1.889, "tauc_gap_ev": 4.777, "bulk_modulus_gpa": 107.765, "shear_modulus_gpa": 68.371, "electronic_dielectric_constant": 3.48, "hse06_gap_between_levels_at_gamma_ev": 3.982, "failures": [], "structure_from_the_learned_potential": {"cubic_cell_side_angstrom": 10.349, "positions_angstrom": {"Mg": [[4.039, 6.784, 8.551], [6.005, 0.113, 5.015], [9.536, 5.831, 5.379], [3.14, 3.421, 1.707], [2.685, 9.685, 5.231], [8.31, 0.601, 7.239], [1.539, 7.304, 6.775]], "N": [[4.115, 10.144, 9.453], [5.112, 1.246, 3.67], [10.311, 6.07, 7.4], [4.276, 2.45, 8.749], [6.158, 8.51, 4.045], [5.162, 5.137, 7.745], [7.484, 1.774, 2.15], [1.16, 3.64, 0.825], [8.867, 7.37, 9.862], [4.338, 1.704, 1.26], [7.516, 2.444, 7.516], [7.991, 4.92, 8.448], [1.212, 9.234, 9.649], [5.569, 3.874, 2.434], [3.379, 7.638, 0.115], [2.598, 5.573, 7.512], [8.059, 7.696, 2.148], [10.057, 1.695, 3.888], [2.248, 1.005, 7.57], [2.439, 5.84, 2.211], [3.358, 7.942, 4.23], [0.471, 1.286, 9.458], [4.604, 0.401, 6.607], [3.41, 5.244, 4.898], [1.188, 3.737, 5.78], [5.066, 6.87, 2.143], [8.763, 10.146, 0.317], [4.334, 4.973, 0.171], [6.273, 3.529, 9.92], [0.621, 3.472, 8.4], [4.306, 9.427, 2.016], [0.93, 6.683, 4.584], [3.756, 3.159, 6.184], [5.431, 8.136, 7.62], [8.771, 2.673, 10.156], [6.255, 8.386, 0.196], [7.724, 6.922, 7.141], [2.459, 0.511, 3.588]], "O": [[7.488, 1.906, 4.894], [0.29, 9.369, 3.493], [0.643, 0.634, 1.547], [8.203, 10.092, 3.639], [2.94, 8.791, 7.71], [2.427, 3.134, 3.427], [9.061, 3.751, 5.432], [9.914, 5.695, 1.704], [0.44, 8.075, 1.317], [6.83, 4.589, 5.866], [6.999, 5.717, 0.807], [7.801, 9.328, 8.404], [7.381, 9.644, 6.143], [6.481, 0.935, 10.078], [1.269, 6.225, 10.173], [8.944, 7.785, 4.652], [0.876, 8.955, 5.946], [10.114, 1.549, 6.612]], "Si": [[4.579, 8.938, 0.43], [4.719, 8.187, 3.261], [9.397, 7.154, 1.2], [3.892, 0.618, 2.688], [3.775, 6.26, 1.196], [2.373, 10.046, 8.706], [2.537, 6.47, 4.005], [3.795, 1.808, 7.186], [6.588, 7.164, 1.405], [7.771, 8.523, 3.667], [1.081, 4.741, 7.37], [1.072, 5.246, 1.211], [10.31, 2.659, 5.303], [7.859, 8.835, 9.955], [4.873, 1.39, 10.016], [8.365, 1.332, 3.561], [0.133, 10.347, 0.156], [7.599, 3.145, 5.995], [5.956, 4.482, 0.97], [0.181, 2.928, 10.026], [2.7, 3.66, 4.857], [7.715, 3.337, 8.976], [3.84, 4.879, 6.538], [1.606, 7.796, 0.166], [5.759, 2.233, 2.503], [4.523, 9.479, 7.678], [7.017, 8.461, 7.175], [0.803, 1.851, 7.893], [6.829, 5.444, 7.283], [0.226, 8.243, 4.623], [7.896, 1.325, 0.551], [4.865, 4.035, 9.115], [8.919, 6.364, 8.363], [0.867, 0.513, 3.156]]}}, "structure_relaxed_by_dft": {"cubic_cell_side_angstrom": 10.321, "positions_angstrom": {"Mg": [[4.02, 6.798, 8.496], [5.995, 0.113, 5.011], [9.465, 5.841, 5.396], [3.129, 3.415, 1.666], [2.65, 9.681, 5.259], [8.279, 0.605, 7.214], [1.53, 7.305, 6.771]], "N": [[4.074, 10.133, 9.438], [5.103, 1.234, 3.669], [10.29, 6.056, 7.392], [4.251, 2.453, 8.728], [6.122, 8.49, 4.049], [5.152, 5.137, 7.744], [7.46, 1.755, 2.126], [1.167, 3.609, 0.839], [8.829, 7.348, 9.845], [4.336, 1.722, 1.273], [7.466, 2.439, 7.487], [7.981, 4.895, 8.429], [1.194, 9.17, 9.594], [5.644, 3.878, 2.48], [3.367, 7.605, 0.101], [2.605, 5.568, 7.487], [8.028, 7.669, 2.158], [10.027, 1.692, 3.861], [2.252, 1.012, 7.464], [2.409, 5.846, 2.216], [3.323, 7.94, 4.234], [0.573, 1.249, 9.414], [4.644, 0.412, 6.616], [3.406, 5.248, 4.882], [1.209, 3.695, 5.779], [5.036, 6.861, 2.145], [8.748, 10.115, 0.305], [4.311, 4.913, 0.223], [6.265, 3.506, 9.905], [0.643, 3.462, 8.382], [4.253, 9.405, 2.019], [0.91, 6.661, 4.6], [3.789, 3.159, 6.142], [5.42, 8.121, 7.609], [8.781, 2.619, 10.096], [6.229, 8.387, 0.209], [7.711, 6.898, 7.117], [2.446, 0.532, 3.612]], "O": [[7.468, 1.903, 4.866], [0.286, 9.333, 3.475], [0.663, 0.615, 1.529], [8.179, 10.06, 3.617], [2.923, 8.79, 7.672], [2.432, 3.147, 3.394], [9.037, 3.754, 5.421], [9.866, 5.656, 1.702], [0.442, 8.033, 1.307], [6.797, 4.585, 5.843], [6.956, 5.723, 0.774], [7.788, 9.302, 8.372], [7.385, 9.61, 6.101], [6.459, 0.924, 10.037], [1.259, 6.169, 10.143], [8.904, 7.761, 4.661], [0.84, 8.946, 5.946], [10.061, 1.546, 6.584]], "Si": [[4.554, 8.921, 0.436], [4.684, 8.172, 3.268], [9.359, 7.124, 1.205], [3.868, 0.63, 2.695], [3.755, 6.238, 1.203], [2.325, 10.068, 8.677], [2.509, 6.466, 4.004], [3.814, 1.812, 7.15], [6.555, 7.157, 1.409], [7.739, 8.496, 3.676], [1.09, 4.737, 7.353], [1.056, 5.215, 1.226], [10.285, 2.657, 5.271], [7.829, 8.813, 9.926], [4.858, 1.403, 9.995], [8.337, 1.325, 3.535], [0.144, 10.291, 0.143], [7.567, 3.14, 5.967], [5.96, 4.46, 0.991], [0.215, 2.893, 9.995], [2.715, 3.652, 4.831], [7.703, 3.311, 8.949], [3.849, 4.873, 6.511], [1.596, 7.744, 0.142], [5.75, 2.232, 2.511], [4.516, 9.467, 7.678], [7.004, 8.437, 7.142], [0.824, 1.863, 7.825], [6.816, 5.426, 7.272], [0.212, 8.22, 4.618], [7.879, 1.308, 0.538], [4.849, 4.028, 9.111], [8.9, 6.343, 8.351], [0.866, 0.507, 3.146]]}}, "run_times": ["melt and quench on the learned potential PET-MAD-S 1.6, 6 runs (97 to 100 atoms): 3,096 to 3,924 s each on 4 vCPUs (Intel Xeon).", "r²SCAN+rVV10 relaxation in VASP, 6 runs (97 to 100 atoms): 168 to 415 s each on 16 vCPUs (AMD EPYC, Intel Xeon).", "r²SCAN response to a field in VASP, 4 runs (97 to 100 atoms): 415 to 704 s each on 16 vCPUs (AMD EPYC, Intel Xeon).", "r²SCAN+rVV10 force constants in VASP, 4 runs (97 to 100 atoms): 481 to 647 s each on 16 vCPUs (AMD EPYC, Intel Xeon).", "r²SCAN+rVV10 elastic constants in VASP, 6 runs (97 to 100 atoms): 418 to 703 s each on 16 vCPUs (AMD EPYC, Intel Xeon).", "HSE06 levels in VASP, 4 runs (97 to 100 atoms): 70 to 86 s each on 16 vCPUs (AMD EPYC, Intel Xeon).", "r²SCAN optical spectrum in VASP, 4 runs (97 to 100 atoms): 250 to 339 s each on 16 vCPUs (AMD EPYC, Intel Xeon)."]}